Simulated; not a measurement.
{"material": "amorphous Hf₇₈Si₂₂ oxynitride with 50% N", "nominal_atomic_percent": {"Hf": 30.0, "N": 30.77, "O": 30.77, "Si": 8.46}, "how_its_cells_were_made": "The learned potential PET-MAD-S 1.6 cooled 6 melts of about 102 atoms (starting temperature 4100 to 4500 K) at 91 to 99 K/ps, with its pressure corrected to DFT's, to 45% of their starting temperature, and then to 300 K in a few ps. VASP, in r²SCAN+rVV10 without spin, then relaxed each glass's atoms and volume at 0 K. Springs kept the hot anions from pairing. So fast a quench leaves more disorder than a real glass has, and the composition may really crystallise or unmix.", "cell": "Number 1 of 6. One cell's values scatter about the glass's.", "atoms_in_the_cell": {"Hf": 31, "N": 32, "O": 32, "Si": 9}, "structure": {"method": "A learned potential's quench, last relaxed in r²SCAN+rVV10 by our DFT code.", "cubic_cell_side_angstrom": 10.989, "positions_angstrom": {"Hf": [[3.52, 8.88, 9.64], [7.11, 7.63, 8.83], [8.39, 0.13, 2.52], [2.58, 3.66, 7.91], [5.6, 2.62, 2.28], [7.3, 5.1, 3.72], [8.43, 8.14, 1.37], [0.64, 0.06, 4.67], [6.12, 6.02, 0.38], [10.21, 5.56, 1.66], [4.3, 5.28, 5.07], [5.05, 2.48, 5.71], [8.38, 1.82, 5.58], [10.24, 4.27, 4.93], [2.8, 5.53, 1.89], [8.1, 2.43, 10.5], [8.91, 10.59, 9.57], [6.95, 4.5, 7.53], [2.48, 9.43, 1.79], [8.57, 9.55, 5.13], [6.65, 0.14, 7.67], [1.3, 7.43, 4.0], [0.01, 3.6, 10.32], [4.26, 6.23, 8.09], [3.36, 0.3, 7.62], [0.94, 0.23, 10.5], [5.47, 10.62, 4.22], [10.69, 1.39, 7.74], [3.15, 2.79, 0.09], [0.71, 9.37, 7.31], [0.91, 6.93, 10.46]], "N": [[7.68, 9.46, 8.42], [8.94, 3.62, 3.56], [7.22, 0.63, 4.35], [3.41, 3.48, 2.1], [9.47, 3.83, 0.82], [4.23, 9.91, 0.43], [0.85, 2.94, 8.55], [6.4, 9.16, 5.48], [10.5, 5.53, 9.88], [10.01, 1.43, 2.06], [4.88, 4.5, 6.9], [2.79, 0.85, 9.86], [1.24, 5.13, 0.67], [1.19, 10.92, 1.53], [4.94, 10.84, 8.92], [2.36, 5.52, 7.22], [6.8, 2.46, 6.81], [8.09, 4.04, 9.3], [8.55, 6.29, 8.06], [5.73, 3.85, 4.19], [9.94, 1.58, 9.92], [10.89, 10.35, 8.88], [1.28, 0.34, 6.6], [1.42, 1.87, 3.53], [8.81, 0.55, 7.08], [4.36, 1.47, 3.76], [4.89, 1.79, 0.37], [8.64, 9.17, 3.15], [6.32, 7.99, 1.13], [8.01, 6.72, 10.56], [7.53, 2.05, 1.6], [8.36, 4.93, 5.7]], "O": [[1.15, 2.28, 0.63], [5.99, 6.54, 4.47], [1.68, 9.45, 3.8], [5.84, 5.57, 9.3], [3.49, 2.17, 7.02], [4.25, 7.22, 6.13], [5.1, 7.99, 8.88], [6.29, 10.55, 2.18], [9.68, 0.39, 4.39], [8.72, 10.03, 0.51], [10.34, 2.64, 6.02], [4.33, 9.22, 2.89], [10.68, 5.77, 6.45], [1.7, 9.08, 10.74], [1.39, 7.64, 5.99], [10.63, 9.44, 5.62], [6.42, 6.77, 7.02], [4.93, 0.3, 6.23], [2.68, 9.37, 7.88], [6.39, 4.58, 1.75], [2.83, 6.18, 3.9], [8.85, 7.62, 5.65], [3.11, 3.58, 4.85], [8.47, 6.3, 2.45], [10.41, 7.43, 0.89], [4.18, 6.18, 0.77], [0.1, 5.75, 3.58], [1.87, 7.51, 1.98], [0.53, 7.47, 8.33], [2.84, 6.97, 9.55], [7.31, 0.95, 9.45], [3.47, 4.05, 9.61]], "Si": [[3.0, 2.54, 3.55], [9.01, 2.79, 2.09], [5.4, 9.32, 1.58], [5.82, 7.62, 5.74], [1.05, 6.5, 7.11], [4.43, 0.42, 10.46], [8.86, 5.58, 9.56], [9.03, 6.3, 6.49], [0.68, 1.45, 2.05]]}}, "density": {"method": "The volume that VASP's r²SCAN+rVV10 gave after the learned potential's quench.", "known_error": "It was 4% from the measured density (root mean square) in 45 oxide glasses and dense films.", "g_per_cm3": 8.44}, "thermal_conductivity": {"method": "Calculated by the harmonic theory of Allen and Feldman, in r²SCAN+rVV10 without spin, by our plane-wave PAW DFT code. That relaxed the cell's atoms again at its volume, to 0.003 eV/Å, and found its force constants by perturbation theory, at 500 eV and Γ. They were interpolated to 4×4×4 wavevectors, with the long-ranged forces of the Born charges. A mode's diffusivity sums its couplings to the others by the heat flux, and we gave that sum's delta function a Gaussian's standard deviation of 1.2 meV, which is four spacings of the lower half of the modes. The modes have Bose–Einstein statistics, and the structure is frozen at every temperature. Anharmonicity, the long free paths of sound waves, any electrons' heat and a film's interfaces are left out.", "known_error": "It usually reads low, and it failed its check on films. For about 55 bulk oxide glasses at room temperature, it gave a median 0.8 of the measured value, and 0.65 to 1.1 for eight in ten. About a quarter of those were measured as diffusivities, which we multiplied by our own heat capacities. For 19 oxide and nitride films the median was 0.8 too, but that range was 0.5 to 1.6, and it predicted the changes between one laboratory's films no better than assuming none. In–Zn and In–Ga–Zn oxides read 0.45 to 0.75, and no oxide of Hf or Zr could be checked. Other temperatures are nearly unchecked, and the cold values can be much lower still, as Si₃N₄'s was at 100 K.", "cautions": ["Some of these results are doubtful; see the notes after them."], "at_300_k_w_per_m_k": 0.712, "along_x_y_and_z_at_300_k_w_per_m_k": [0.7, 0.717, 0.718], "by_temperature_w_per_m_k": {"100 K": 0.357, "150 K": 0.483, "200 K": 0.582, "250 K": 0.657, "300 K": 0.712, "400 K": 0.783, "500 K": 0.824, "600 K": 0.849}, "notes_on_the_results": {"cautions": ["In this cell, some interpolated modes away from Γ are imaginary, and are left out."]}}, "dielectric_response": {"method": "Perturbation theory in r²SCAN+rVV10 by our DFT code, on a shifted 2×2×2 mesh, with the ions' part from the harmonic modes at Γ. One soft mode can dominate that part in a cell.", "known_error": "These weren't themselves checked against measurements. In 356 oxide cells both constants were a median 2% above those of a method in VASP, whose static constant erred by about 25% against measured oxides. That one was 1.6 to 1.8 times too high for five of nine films with much La or Zr, and only 0.4 to 0.6 of the four highest measured constants, those of Nb₂O₅, SrTa₂O₆, LaLuO₃ and a bismuth borate.", "electronic_dielectric_constant": 5.28, "static_dielectric_constant": 184.0, "mean_born_charges_e": {"Hf": 4.77, "N": -3.05, "O": -2.54, "Si": 3.44}}, "run_times": ["r²SCAN+rVV10 relaxation, perturbation theory with a field and Allen–Feldman sums in our DFT code (104 atoms): 1,042 s on 16 vCPUs (AMD EPYC)."]}